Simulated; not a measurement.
{"formula": "Li3CeY2Se6", "space_group": "C2/m", "property": "Bader charges", "method": {"name": "r²SCAN, with Bader's analysis of the density", "program": "our DFT code", "known_error": "In our tests on over 100 crystals, our DFT code's and VASP's mean charges of an element differed by 0.01 e in the median, and by about 0.3 e at most, in perchlorates, where our DFT code's match a calculation with all the electrons."}, "notes": ["A Bader charge is not an oxidation state: in a salt it's usually smaller, and in an alloy it also counts how the atoms share the space.", "Our own script averages the atoms' charges, and gives any maximum of the density on a bond between two like atoms of a non-metal or metalloid to those atoms.", "The remaining notes are on the crystal's structure and ground state.", "r²SCAN leaves the 4f electron of trivalent Ce at the Fermi level, which can make an insulator a metal. A partly filled 4f shell has several states in r²SCAN, and a calculation can end in one that is up to 0.1 eV per atom above the lowest.", "Beside the open 4f shell of trivalent Ce, Eu or Yb, the gap in r²SCAN usually opens at the 4f levels, and was 4 to 8 times too narrow in our tests on five oxides.", "r²SCAN can choose the wrong magnetic order, or give one to a crystal that really has none."], "caution": "The crystal's structure or ground state is in some doubt; see the notes after the results.", "values": {"mean_charges_e": {"Li": 0.91, "Ce": 1.79, "Y": 1.96, "Se": -1.41}, "mean_basin_volumes_Å3": {"Li": 4.2, "Ce": 20.6, "Y": 15.1, "Se": 37.4}}, "structure": {"cell": {"a": 7.147, "b": 12.383, "c": 6.921, "beta": 110.09}, "sites": [["Li", "2a", 0, 0, 0], ["Li", "4g", 0, 0.3302, 0], ["Ce", "2d", 0, 0.5, 0.5], ["Y", "4h", 0, 0.1665, 0.5], ["Se", "4i", 0.2417, 0, 0.7549], ["Se", "8j", 0.2444, 0.1715, 0.2471]], "relaxed_in": "r²SCAN", "starting_structure": "a calculated one from the Alexandria database"}, "ground_state": {"method": "r²SCAN", "program": "our DFT code", "energy_above_hull_meV_per_atom": 2, "magnetic_order": "ferromagnetic", "kind_of_order_is_decided_in_this_method": false}, "notes_on_the_results": {"notes": ["The remaining notes are on the crystal's structure and ground state.", "The magnetic order is undecided, since the lowest states are too close to rank with confidence."]}, "run_times": {"this_property": ["Our DFT code, r²SCAN single point with Bader charges (12 atoms, 160 k-points, spin-polarised): 58 s on 16 vCPUs (Intel Xeon)."]}}